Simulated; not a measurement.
{"formula": "PbYIO6", "space_group": "P-31c", "property": "refractive index and optical absorption", "method": {"name": "r²SCAN by independent particles, moved to HSE06's gap, without excitons, local fields, phonons or spin–orbit coupling", "program": "dft", "known_error": "In our tests on 54 crystals with direct gaps over 1.2 eV, it missed the refractive index measured below the gap by 3% on average, while Abbe numbers were about a quarter too high, and absorption near the edge was often only half the measured."}, "notes": ["If p, d or f levels of Pb and I form a band edge, spin–orbit coupling mixes them, which can brighten a weak or forbidden transition, though not one that parity forbids, and can shrink the spread between polarisations.", "The onsets share the error of HSE06's gap. In our tests on 150 semiconductors to which it gave 1 to 4 eV, HSE06 missed the measured gap by 0.3 eV on average, and was up to about 1 eV too narrow in ionic ones.", "In our tests on five halides of Tl or Pb, HSE06's gap with the coupling was 0.4 to 1.0 eV narrower than the measured one.", "The remaining notes are on the crystal's structure and ground state.", "The gap in r²SCAN is typically 20 to 30% too narrow, by our tests."], "caution": "Some of these results are doubtful; see the notes after them.", "values": {"refractive_index_at_long_wavelengths": 1.98, "electronic_permittivity": 3.92, "refractive_index_at_589_nm": 2.03, "refractive_index_at_589_nm_by_polarisation": {"across c": 2.05, "along c": 2.0}, "birefringence_at_long_wavelengths": 0.053, "birefringence_at_589_nm": 0.052, "abbe_number": 24, "onset_of_direct_absorption_at_1_per_μm_eV": 3.46, "onset_above_band_gap_eV": 0.16, "onset_of_direct_absorption_at_10_per_μm_eV": 4.01, "direct_absorption_at_589_nm_per_μm": 0, "efficiency_of_an_ideal_solar_cell_0.5_μm_thick_by_direct_absorption_percent": 1.4}, "structure": {"cell": {"a": 5.644, "c": 10.079}, "sites": [["Pb", "2b", 0, 0, 0], ["Y", "2c", "1/3", "2/3", 0.25], ["I", "2d", "2/3", "1/3", 0.25], ["O", "12i", 0.0498, 0.399, 0.644]], "relaxed_in": "r²SCAN", "starting_structure": "a calculated one from the Alexandria database"}, "ground_state": {"method": "r²SCAN", "program": "dft", "energy_above_hull_meV_per_atom": 37, "magnetic_order": "none"}, "notes_on_the_results": {"notes": ["Every transition is moved up by 0.90 eV, which makes the least direct gap 3.30 eV, as in HSE06. That is also its band gap.", "The transition across r²SCAN's least direct gap, at Γ, is weak: its Kane energy 2|p|²/m is 0.73 eV, as a mean over polarisations (0.00 across c and 2.2 along c). The first transition at that point whose mean Kane energy is 1 eV or more lies 2.13 eV higher.", "Some polarisation reaches 1 per μm at 3.32 eV, and at 3.94 eV all of them do, a spread of 0.62 eV. By axis, it is first reached at 3.94 eV across c and 3.32 eV along c.", "Up to 10 eV, the mean ε₂, smoothed by 0.1 eV, has peaks of 1.9 at 4.3 eV, 4.0 at 6.4 eV, 5.0 at 8.0 eV and 4.6 at 8.9 eV.", "Spin–orbit coupling, which is left out, narrows the least direct gap by 0.11 eV, and may move the onsets by as much."]}, "run_times": {"this_property": ["HSE06 single point with band energies (18 atoms, 48 k-points, bands at 3 k-points): 32 s on 16 vCPUs (AMD EPYC).", "r²SCAN single point with independent-particle optics (18 atoms, 75 k-points, 146 bands, k·p interpolation between the k-points): 1.8 min on 4 vCPUs (Intel Xeon).", "r²SCAN single point with independent-particle optics (18 atoms, 75 k-points, 1 k-point for the optics, 37 empty bands): 22 s on 4 vCPUs (Intel Xeon).", "Together these used 17 vCPU-minutes."]}}